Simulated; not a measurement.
{"formula": "SrYIn", "space_group": "Pnma", "property": "band gap under pressure", "method": {"name": "r²SCAN, from cells of slightly less and more volume with the shape and atoms relaxed, at 0 K", "program": "dft", "known_error": "In our tests of r²SCAN on nine mostly stiff crystals without moments, the gap's dE/d ln V was on average 1.0 eV from the measured one and its dE/dP 7 meV per GPa, though a soft crystal's error per GPa can be many times that."}, "notes": ["The remaining notes are on the crystal's structure and ground state.", "In an intermetallic compound, boride, carbide or silicide of a transition metal, the gap in r²SCAN can be too wide as well as too narrow."], "caution": "Some of these results are doubtful; see the notes after them.", "values": {"gap_slope_with_pressure_meV_per_GPa": -9.7, "gap_slope_with_log_volume_eV": 0.34, "least_direct_gap_slope_with_log_volume_eV": 0.23, "hydrostatic_bulk_modulus_GPa": 34.9}, "structure": {"cell": {"a": 8.504, "b": 5.242, "c": 9.249}, "sites": [["Sr", "4c", 0.0173, 0.25, 0.1825], ["Y", "4c", 0.1496, 0.25, 0.5774], ["In", "4c", 0.2807, 0.25, 0.8981]], "relaxed_in": "r²SCAN", "starting_structure": "a calculated one from the Alexandria database"}, "ground_state": {"method": "r²SCAN", "program": "dft", "energy_above_hull_meV_per_atom": 27, "band_gap_eV": 0.07, "magnetic_order": "none"}, "notes_on_the_results": {"notes": ["With 1% less and more volume (steps of 0.01 in ln V), and the shape and atoms relaxed, the pressure changes by +0.35 and −0.34 GPa, which is a bulk modulus of 34.9 GPa. Each 1% of volume changes a by 0.51%, b by 0.21% and c by 0.28%.", "The r²SCAN gap changes by −2 meV when squeezed and by +5 meV when stretched, so dE/d ln V is 0.34 eV and dE/dP is −9.7 meV per GPa. The two sides differ, so that slope is rough.", "The least direct gap changes by −1 meV when squeezed and by +4 meV when stretched, so its dE/d ln V is 0.23 eV and its dE/dP is −6.7 meV per GPa. The two sides differ, so that slope is rough.", "A slope of under 1 eV in the volume is within the method's error, so even its sign is unsure."]}, "run_times": {"this_property": ["r²SCAN relaxation in a fixed cell, 8 runs (12 atoms, 90 k-points): from 5 s (1 step) to 17 s (4 steps) on 16 vCPUs (AMD EPYC), summing to 88 s.", "r²SCAN single point with band energies, 3 runs (12 atoms): from 15 s (60 k-points, bands at 95 k-points) to 17 s (60 k-points, bands at 89 k-points) on 16 vCPUs, summing to 48 s.", "Together these used 36 vCPU-minutes."]}}